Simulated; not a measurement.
{"formula": "Sr2Mn(BO3)2", "space_group": "C2/m", "property": "orbital make-up of the electronic states", "method": {"name": "r²SCAN+U (U = 1.7 eV on Mn), with Löwdin's projections of the states", "program": "our DFT code", "known_error": "In our tests on eleven compounds of Cr to Ni, VASP's U, which acts on other orbitals than our DFT code's, gave the d states 1 to 9 points more of the valence edge, in one made the lowest empty state another band's, and moved the d states' centre up by up to 0.4 eV and the anion's p down by up to 0.6 in the five where those were compared, while another choice of orbitals often changes a share by 10 to 60% of itself."}, "notes": ["Our DFT code projects the states on free atoms' orbitals, made orthogonal by Löwdin's method, and our own script averages over energy, so counts and shares are approximate.", "A shell's centre is the mean energy of the middle 80% of its filled states, over all its element's atoms, and its marks are the means around their 10% and 90% points. Its count includes its share of the bonds, so a formally empty shell has one too.", "What a shell has below the lowest energy that is counted, as in the 2s bands of N, O and F, is left out, so its count can be short.", "Energies are from the valence-band top, and states are counted down to −12 eV. A shell may have gaps between its marks, so its centre is a mean and needn't be a level. Weight in a distant band can pull a mark far out, and the centre too.", "The U lowers the filled states of the shell that it acts on and raises the empty ones, so these figures depend on its size.", "The shares of the highest filled and the lowest empty state are means over any states that are degenerate with them. Those within 0.3 eV can differ, since a flatter band nearby can outweigh that state.", "The empty d shell of Sr is projected on for the shares, and not for the counts.", "The d shell of Sr is wide enough to take in part of the neighbours' states, so its weight in the filled states can be too high.", "The remaining notes are on the crystal's structure and ground state.", "In our tests on oxides of divalent Mn or Ni, the gap in r²SCAN with a U was mostly too narrow, by up to 1.8 eV.", "r²SCAN+U can choose the wrong magnetic order, or give one to a crystal that really has none."], "caution": "Some of these results are doubtful; see the notes after them.", "values": {"filled_shells": {"Mn 3d": {"electrons_per_atom": 5.2, "centre_eV": -2.2, "lower_mark_eV": -4.9, "upper_mark_eV": -0.3}, "B 2p": {"electrons_per_atom": 1.0, "centre_eV": -5.39, "lower_mark_eV": -6.2, "upper_mark_eV": -3.7}, "O 2p": {"electrons_per_atom": 5.1, "centre_eV": -3.67, "lower_mark_eV": -6.5, "upper_mark_eV": -1.6}}, "shares_within_0.3_eV_of_the_valence_band_top_percent": {"Mn 3d": 54, "O 2p": 39, "B 2p": 2, "Sr 4d": 1, "the rest": 4}, "shares_within_0.3_eV_of_the_conduction_band_bottom_percent": {"Sr 4d": 29, "Mn 3d": 14, "O 2p": 6, "B 2p": 3, "the rest": 48}, "shares_of_the_highest_filled_state_percent": {"Mn 3d": 53, "O 2p": 40, "B 2p": 2, "Sr 4d": 1, "the rest": 4}, "shares_of_the_lowest_empty_state_percent": {"Sr 4d": 22, "Mn 3d": 10, "O 2p": 3, "B 2p": 1, "the rest": 64}}, "structure": {"cell": {"a": 9.175, "b": 5.186, "c": 6.234, "beta": 118.79}, "sites": [["Sr", "4i", 0.2074, 0, 0.6875], ["Mn", "2a", 0, 0, 0], ["B", "4i", 0.4449, 0, 0.2434], ["O", "4i", 0.2765, 0, 0.1573], ["O", "8j", 0.0322, 0.2708, 0.283]], "relaxed_in": "r²SCAN+U (U = 1.7 eV on Mn)", "starting_structure": "a calculated one from the Open Quantum Materials Database"}, "ground_state": {"method": "r²SCAN+U", "program": "our DFT code", "energy_above_hull_meV_per_atom": 0, "magnetic_order": "antiferromagnetic"}, "notes_on_the_results": {"notes": ["The rest of the states lies in shells that aren't named, such as most elements' outer s, or in no orbital, as between the atoms. At the conduction-band bottom it is so large that the named shells are a poor description. Most metals' empty p shells aren't projected on, so their neighbours' counts and shares take in part of that weight."]}, "run_times": {"this_property": ["Our DFT code, r²SCAN+U single point with density of states, 2 runs (22 atoms, 80 k-points, 693-point k-mesh for the density of states, spin-polarised): 68 to 76 s each on 16 vCPUs (AMD EPYC).", "Of these, the runs added for the analysis of the shells (methods run: r²SCAN+U) used 18 vCPU-minutes.", "Of these, the runs added for the analysis of the band edges (methods run: r²SCAN+U) used 20 vCPU-minutes.", "A calculation may also rest on runs that weren't added for it."]}}